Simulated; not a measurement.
{"formula": "CaMgSi2O6", "space_group": "C2/c", "property": "point defect", "of": {"defect": "Mg on Ca's site"}, "method": {"name": "r²SCAN supercell at one k-point, searched from several starting structures in PBEsol, corrected for its size, and set against HSE06's band edges", "program": "VASP 6.6.1, with our DFT code for the band edges and the permittivity, and pydefect 0.10.1 for the correction", "known_error": "This sort of defect wasn't checked systematically, but donors' levels deeper than 0.1 eV were 0.4 eV from measured ones on average, and anion vacancies' 0.6 eV; formation energies were 0.5 eV off for Schottky and Frenkel pairs, nearly all in halides, and a like calculation of neutral oxygen vacancies was 0.8 eV off."}, "notes": ["Charges from +2 to −2 were calculated, in a supercell of 80 atoms whose images lie 9.8 Å apart. There, at one mean-value k-point, away from Γ, VASP relaxed 18 defect structures with PBEsol, and then, with r²SCAN, the best at each charge that the defect held. A relaxation stops, often at its first step in the second functional, once it is predicted to gain under 4 meV more in the first or 8 meV in the second, and that gain is counted. One that runs out of steps may have up to 50 meV left. The size correction (after Kumagai and Oba) uses a static permittivity of 7.3 to 9.5 by axis.", "O₂ is taken as no richer than at 1000 K and 1 bar, and all else is at 0 K.", "The remaining notes are on the crystal's structure and ground state.", "The gap in r²SCAN is typically 20 to 30% too narrow, by our tests."], "caution": "Some of these results are doubtful; see the notes after them.", "values": {"host_band_gap_eV": 7.01, "stable_charges": [0], "transition_levels": [], "formation_energy_with_fermi_level_at_valence_band_top_eV": {"0": 0.31, "-1": 7.82}, "formation_energy_with_fermi_level_in_mid_gap_eV": 0.31, "growth_for_these_energies": {"favours_the_defect": "most", "chemical_potentials_from_elements_at_0_K_eV": {"Mg": -5.18, "Ca": -6.43}, "in_equilibrium_with": ["solid MgSiO₃ from the Materials Project"]}, "opposite_growth": {"chemical_potentials_from_elements_at_0_K_eV": {"Mg": -5.39, "Ca": -6.22}, "in_equilibrium_with": ["solid CaSiO₃ from the Materials Project"], "adds_to_formation_energy_eV": 0.43}}, "structure": {"cell": {"a": 9.759, "b": 8.907, "c": 5.26, "beta": 105.98}, "sites": [["Ca", "4e", 0, 0.1993, 0.25], ["Mg", "4e", 0, 0.5913, 0.25], ["Si", "8f", 0.2136, 0.0935, 0.7691], ["O", "8f", 0.1157, 0.4123, 0.1425], ["O", "8f", 0.1382, 0.2505, 0.6798], ["O", "8f", 0.1494, 0.0174, 0.0028]], "relaxed_in": "r²SCAN", "starting_structure": "a measured one from the Crystallography Open Database"}, "ground_state": {"method": "r²SCAN", "program": "our DFT code", "energy_above_hull_meV_per_atom": 0, "magnetic_order": "none"}, "notes_on_the_results": {"notes": ["Aligned by the mean electrostatic potential, HSE06's valence-band top lies 0.84 eV below r²SCAN's, and its conduction-band bottom 0.22 eV above r²SCAN's, whose gap is 5.95 eV with the supercell's settings. Unless it is said below, a deep level stays put while those edges move, so its depth changes by that edge's shift.", "At a charge of 0, it has 4 O at 2.01 to 2.05 Å, where Ca had 8 O at 2.34 to 2.74 Å (of which 4 O are now 2.98 to 3.06 Å away), and lies 0.4 Å off the site. At a charge of +1 the defect has the localised hole. 80% of its orbital is on one O, with 7% on another O nearby. The first O's bond to Si, of 1.59 Å, lengthens by 0.09 Å, its bond to Mg, of 2.04 Å, lengthens by 0.13 Å, and its bond to Ca, of 2.37 Å, lengthens by 0.17 Å.", "The following capture's numbers are only for information, and aren't settled, since the energy of one of its two charges isn't. At a charge of +1 the defect can capture an electron from the conduction-band bottom, which frees 6.01 eV. The atoms then move, by 2.1 amu^½ Å in mass-weighted distance, and give 1.38 eV to phonons, so the emission peaks at 4.64 eV. Of that relaxation, 0.43 eV is the correction for the cell's size, mostly for the ions' polarisation beyond it. The motion and its forces are only those within the cell. By the forces that set off that motion, the phonons' mean energy is 79 meV, and so the Huang–Rhys factor is 17. That makes the band 0.78 eV wide at half its height in the cold, and 0.82 eV at 300 K. The two states' parabolas cross 3.9 eV up, which is the classical barrier to capture without light. Any error in HSE06's gap passes into these energies.", "A hole traps itself beside it by 0.99 eV, and in the perfect crystal by 0.91 eV, so the defect hardly binds it, and the energy and levels at a charge of +1 aren't counted.", "These numbers aren't settled, and are only for information. With the Fermi level at the valence-band top, the formation energy came out at 1.45 eV at a charge of +2 and −0.69 eV at +1. A localised carrier's energy is from an orbital of the distorted cell without it, and moves with its band edge from r²SCAN to HSE06. Counted from the valence-band top, the runs put the level (+1/0) at 0.99 eV.", "At a charge of −1, where it isn't stable, the last carriers may be the band's own, which only so small a cell holds near the defect. An electron that might trap itself beside it wasn't sought. Only the nearest neighbours are listed, so longer bonds may be left out. HSE06 often makes so wide a gap too narrow, by a few tenths of an eV or, in the widest, by over 2 eV, so levels may lie further from one edge or both than is given, and one just inside the true gap may be missed. The edges' error also passes into the formation energies of charged states, and of those with a shallow or localised carrier.", "The remaining notes are on the crystal's structure and ground state.", "Learned potentials relaxed some other structures of this formula and put them higher, and DFT didn't calculate them, so one may still be lower."]}, "run_times": {"this_property": ["Our DFT code, r²SCAN single point (20 atoms, 45 k-points): 6 s on 4 vCPUs (AMD EPYC).", "Our DFT code, HSE06 single point (20 atoms, 30 k-points): 35 s on 16 vCPUs (AMD EPYC).", "Our DFT code, r²SCAN single point with band energies (20 atoms, 90 k-points, bands at 4 k-points): 21 s on 4 vCPUs (AMD EPYC).", "Our DFT code, r²SCAN DFPT Γ-point phonons, permittivity and Born charges with their ground state (20 atoms, 45 k-points, further k-points of its own for the field's response): 82 s on 16 vCPUs (Intel Xeon).", "pydefect, finite-size charge corrections, 23 runs: 2 to 6 s each on 4 vCPUs (AMD EPYC), summing to 74 s.", "Its runs, timed or not, include those on the perfect crystal, and any on an element, but not those behind its hull of competing phases."]}}